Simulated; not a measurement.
{"formula": "NiPdGe", "space_group": "P4/nmm", "property": "optical response and colour of a metal", "method": {"name": "r²SCAN", "program": "dft", "known_error": "In our tests on 21 metals, its reflectance near 633 nm missed the measured one by 4 percentage points in the median, but by 19 to 28 in copper, TiN and AuAl₂, and in an earlier test by 38 in VN."}, "notes": ["The spectrum is that of independent particles, without local fields or spin–orbit coupling. The free electrons' damping isn't calculated, but taken as 0.1 eV. The transitions between bands are smeared by 0.1 eV, and their lifetimes, which would smooth peaks and dips, are left out.", "A reflectance is a flat surface's at normal incidence, and the colour is that of its mirror reflection in daylight. They and ε are means over polarisations. The film is free-standing and has that mean ε, and the sunlight is AM1.5G. The sphere is far smaller than the wavelength, and a value for a range is a mean over photon energy.", "The lowest plasmon is taken as the first energy at which ε₁ rises through zero with an ε₂ under 2, or under 5 if that zero is sharp. The strongest peak of energy loss can lie far higher. Over 8 eV ε₁ often grazes zero, so the plasmon can be many eV wide, and another zero could have counted. Its energy hasn't been tested against measurement."], "caution": "The crystal's structure or ground state is in some doubt; see the notes after the results.", "values": {"unscreened_plasma_energy_of_free_electrons_eV": 3.44, "least_unscreened_plasma_energy_over_polarisations_eV": 3.33, "polarisation_of_plasmon_and_onset": "none, as they are those of the mean ε", "lowest_plasmon_eV": 17.78, "interband_onset_eV": null, "reflectance_percent": {"450 nm": 49, "550 nm": 52, "633 nm": 54, "650 nm": 55}, "permittivity_at_633_nm": {"ε1": -1.7, "ε2": 18}, "interband_ε2": {"0.5 eV": 43, "0.75 eV": 41, "1 eV": 31, "1.25 eV": 32, "1.5 eV": 34, "2 eV": 18, "3 eV": 13, "5 eV": 7.9}, "plasmonic_quality_−ε1/ε2_at_633_nm": 0.09, "colour_CIELAB": {"L*": 77, "a*": -1, "b*": 3, "C*": 3}, "sunlight_absorbed_by_an_opaque_piece_percent": 43, "daylight_through_a_10_nm_film_percent": 25, "width_of_hyperbolic_range_eV": 0.0, "absorption_of_a_small_sphere_in_water_um2_per_um3": {"400 to 700 nm": 16, "700 to 1350 nm": 4.3}, "mean_interband_ε2_from_800_to_2500_nm": 37}, "structure": {"origin_choice": 2, "cell": {"a": 3.609, "c": 6.215}, "sites": [["Ni", "2a", 0.75, 0.25, 0], ["Pd", "2c", 0.25, 0.25, 0.3603], ["Ge", "2c", 0.25, 0.25, 0.756]], "relaxed_in": "r²SCAN", "starting_structure": "a calculated one from the Materials Project"}, "ground_state": {"method": "r²SCAN", "program": "dft", "energy_above_hull_meV_per_atom": 0, "magnetic_order": "none"}, "notes_on_the_results": {"notes": ["The free electrons' plasma energy is 3.44 eV (3.5 across c and 3.3 along c). The mean ε₁ first rises through zero at 0.44 eV, but with an ε₂ of 51 that is too damped to count as a plasmon. The lowest zero that is sharp, or has little loss, is the plasmon at 17.78 eV.", "Up to 8 eV, the mean ε₂ of the transitions between bands has a local peak of 50 at 0.6 eV. It is already over 1 at 0.3 eV, the lowest energy that is looked at, so no onset is given. A clear window, in which it stays under 1 just above the plasmon, is looked for only where the plasmon lies under 5 eV.", "At 633 nm, by axis, ε is 1.3 + 17i across c and −7.7 + 21i along c. Depending on the polarisation, it reflects 49% across c and 62% along c, a contrast of 13 points.", "The absorption of a small sphere of it in water has no strong, clear peak between 0.5 and 5 eV, but rises to 57 μm² per μm³ by 5 eV. The sphere's plasmon needs ε₁ near −3.5 and a small ε₂.", "From 1.90 eV to 3.03 eV, ε₁ is negative for one polarisation and positive for another, and that is the widest of several such stretches. But to count as hyperbolic it has to be larger in size than ε₂ in both, and no such range is 0.05 eV wide. Within that stretch it comes nearest at 2.16 eV, where ε is 4.2 + 17i across c and −5.2 + 18i along c.", "The remaining notes are on the crystal's structure and ground state.", "Learned potentials relaxed some other structures of this formula and put them higher, and DFT didn't calculate them, so one may still be lower."]}, "run_times": {"this_property": ["r²SCAN single point with independent-particle optics (6 atoms, 720 k-points, 46 empty bands): 14 min on 4 vCPUs (AMD EPYC)."]}}